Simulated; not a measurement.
{"formula": "RbF3", "space_group": "P2_12_12_1", "property": "orbital make-up of the electronic states", "method": {"name": "r²SCAN, with Löwdin's projections of the states", "program": "our DFT code", "known_error": "In our tests on 61 crystals, our DFT code and VASP agreed within 0.05 eV on a centre and 1 point on a share nine times in ten, but another choice of orbitals often changes a share by 10 to 60% of itself, and typically moves a centre by 0.1 eV, or by 0.3 for an early metal's d and 0.7 for a metal's p."}, "notes": ["Our DFT code projects the states on free atoms' orbitals, made orthogonal by Löwdin's method, and our own script averages over energy, so counts and shares are approximate.", "A shell's centre is the mean energy of the middle 80% of its filled states, over all its element's atoms, and its marks are the means around their 10% and 90% points. Its count includes its share of the bonds, so a formally empty shell has one too.", "What a shell has below the lowest energy that is counted, as in the 2s bands of N, O and F, is left out, so its count can be short.", "Energies are from the valence-band top, and states are counted down to −12 eV, or −17 for Rb 4p. A shell may have gaps between its marks, so its centre is a mean and needn't be a level. Weight in a distant band can pull a mark far out, and the centre too.", "The shares of the highest filled and the lowest empty state are means over any states that are degenerate with them. Those within 0.3 eV can differ, since a flatter band nearby can outweigh that state.", "The rest of the states lies in shells that aren't named, such as most elements' outer s, or in no orbital, as between the atoms. Most metals' empty p shells aren't projected on, so their neighbours' counts and shares take in part of that weight.", "These states are calculated without spin–orbit coupling, which would split Rb 4p.", "The remaining notes are on the crystal's structure and ground state.", "DFT overbinds the F₃⁻ ion. In our test of the free ion, F⁻ and F₂ bind by 1.03 eV in CCSD(T), but by 1.76 in r²SCAN and 1.24 in HSE06. So a crystal that holds it can seem more stable than it is, by about that difference for each ion. In our tests on three salts of Br₃⁻ and I₃⁻, which are measured from the solid halogens, r²SCAN and HSE06 differed by under 0.1 eV, against 0.6 to 0.7 for those of F₃⁻.", "The gap of a halide in r²SCAN is typically 25 to 35% too narrow, by our tests."], "structure": {"cell": {"a": 4.354, "b": 6.979, "c": 9.505}, "sites": [["Rb", "4a", 0.0773, -0.0115, 0.1277], ["F", "4a", 0.0556, 0.5812, 0.0696], ["F", "4a", 0.0587, 0.2556, 0.804], ["F", "4a", 0.1919, 0.591, 0.6329]], "relaxed_in": "r²SCAN", "starting_structure": "a calculated one from the Materials Project"}, "values": {"filled_shells": {"Rb 4p": {"electrons_per_atom": 6.0, "centre_eV": -6.41, "lower_mark_eV": -6.6, "upper_mark_eV": -5.9}, "F 2p": {"electrons_per_atom": 5.3, "centre_eV": -1.45, "lower_mark_eV": -4.4, "upper_mark_eV": -0.1}}, "shares_within_0.3_eV_of_the_valence_band_top_percent": {"F 2p": 99, "the rest": 1}, "shares_within_0.3_eV_of_the_conduction_band_bottom_percent": {"F 2p": 97, "the rest": 3}, "shares_of_the_highest_filled_state_percent": {"F 2p": 99, "the rest": 1}, "shares_of_the_lowest_empty_state_percent": {"F 2p": 96, "the rest": 4}}, "ground_state": {"method": "r²SCAN", "program": "our DFT code", "energy_above_hull_meV_per_atom": 0, "magnetic_order": "none"}, "notes_on_the_results": {"notes": ["The highest energy at which Rb 4p holds most of the states is −6.20 eV, and the next band begins 1.20 eV above that."]}, "run_times": {"this_property": ["Our DFT code, r²SCAN single point with density of states (16 atoms, 72 k-points, 624-point k-mesh for the density of states): 48 s on 16 vCPUs (Intel Xeon)."]}}